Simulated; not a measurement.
{"formula": "ZnGa2S4", "space_group": "I-4", "property": "an insulator's quasiparticle gap, as photoemission measures it", "method": {"name": "G₀W₀, starting from the crystal as relaxed in r²SCAN", "program": "dft", "settings": {"start": "HSE06"}, "as_run": ["G₀W₀ from HSE06, by the DFT code, on the structure that r²SCAN relaxed in the DFT code, with the screening's full dependence on frequency and without spin–orbit coupling or phonons."], "by_quantity": ["band gap, least direct gap: G₀W₀ from HSE06"], "in_general": "One step of many-body perturbation theory corrects a starting functional's band edges for screened exchange and correlation. Excitons, phonons and spin–orbit coupling, which usually lower absorption edges, are left out. Started from r²SCAN it averaged 0.1 eV above 24 simple solids' measured gaps, and started from HSE06 0.3, scattering by 0.2. From r²SCAN, shallow filled d levels left gaps too narrow, by 1.4 eV in CuCl and 0.5 in ZnO, probably partly because our basis is incomplete. The DFT code calculates the quasiparticle levels. Our own scripts extrapolate them in plane waves and k-points, interpolate the corrections onto the crystal's denser bands, and for heavy atoms may estimate spin–orbit coupling from its effect in r²SCAN."}, "notes": ["G₀W₀ from HSE06, by the DFT code, on the structure that r²SCAN relaxed in the DFT code, with the screening's full dependence on frequency and without spin–orbit coupling or phonons."], "structure": {"cell": {"a": 5.311, "c": 10.399}, "sites": [["Zn", "2a", 0, 0, 0], ["Ga", "2b", 0, 0, 0.5], ["Ga", "2c", 0, 0.5, 0.25], ["S", "8g", 0.241, 0.2503, 0.6301]], "relaxed_in": "r²SCAN", "starting_structure": "a calculated one from the Materials Project"}, "values": {"band_gap_by_G₀W₀_from_HSE06_in_eV": 4.21, "least_direct_gap_by_G₀W₀_from_HSE06_in_eV": 4.21, "excess_of_the_least_direct_gap_over_the_band_gap_by_G₀W₀_from_HSE06_in_eV": 0}, "notes_on_the_results": {"notes": ["Band gap by G₀W₀: 4.21 eV, direct, at Γ. Other k-points, in another valley or along a flat band, lie so near an edge in energy that whether the gap is direct is too close to tell. Taken at face value, the valence band is 0.04 eV lower at a point near k = (0.17, 0, 0.33) than at Γ. Here k is in the reciprocal axes of the conventional cell.", "In HSE06, G₀W₀'s two edge states lie 3.55 eV apart. With bare exact exchange in place of HSE06's exchange and correlation they would lie 9.9 eV apart, so screening takes back 5.7 eV. The quasiparticles' weights Z are 0.79 at the top and 0.82 at the bottom.", "Convergence: 32 k-points, with the screening and the empty bands cut off at 100 eV, give an unconverged 4.16 eV. Extrapolating the mesh, from 16 and 32 points, changes that by +0.03 eV. Extrapolating the basis, by runs with harder PAW files and cutoffs of up to 260 eV on a coarser mesh, from r²SCAN, and by a remainder that is fitted to higher cutoffs in small cells, changes it by +0.02 eV. The numerical error is about ±0.06 eV, mostly from the basis.", "Spin–orbit coupling narrows r²SCAN's gap by 0.02 eV."], "on_the_method": {"caveats": ["The numerical error is about ±0.06 eV, mostly from the basis."], "uncertainty_of_the_calculation": {"band gap": "0.06 eV"}}}, "run_times": {"this_calculation": ["G₀W₀@HSE06 quasiparticle energies with their ground state, 2 runs (7 atoms, 364 bands, 100 eV screening cutoff): 20 s (16 k-points) and 39 s (32 k-points) on 4 vCPUs (AMD EPYC).", "G₀W₀@r²SCAN quasiparticle energies with their ground state, 4 runs (7 atoms, 4 k-points): from 5 s (364 bands, 100 eV screening cutoff) to 41 s (1,439 bands, 260 eV screening cutoff) on 4 vCPUs (AMD EPYC), summing to 75 s.", "r²SCAN single point with band energies (7 atoms, 75 k-points, bands at 4 k-points): 5 s on 4 vCPUs (Intel Xeon 6975P-C).", "r²SCAN+SOC single point with band energies (7 atoms, 75 k-points, with a search for the band edges over many further k-points): 13 s on 16 vCPUs (Intel Xeon).", "Together these used 13 vCPU-minutes."]}}